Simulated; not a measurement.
{"formula": "Rh2Zn4GeSi", "space_group": "P-6m2", "property": "optical response and colour of a metal", "method": {"name": "r²SCAN", "program": "dft", "known_error": "In our tests on 21 metals, its reflectance near 633 nm missed the measured one by 4 percentage points in the median, but by 19 to 28 in copper, TiN and AuAl₂, and in an earlier test by 38 in VN."}, "notes": ["The spectrum is that of independent particles, without local fields or spin–orbit coupling. The free electrons' damping isn't calculated, but taken as 0.1 eV. The transitions between bands are smeared by 0.1 eV, and their lifetimes, which would smooth peaks and dips, are left out.", "A reflectance is a flat surface's at normal incidence, and the colour is that of its mirror reflection in daylight. They and ε are means over polarisations. The film is free-standing and has that mean ε, and the sunlight is AM1.5G. The sphere is far smaller than the wavelength, and a value for a range is a mean over photon energy. The dip is the lowest clear local minimum from 390 to 750 nm, and its place is only rough.", "The lowest plasmon is taken as the first energy at which ε₁ rises through zero with an ε₂ under 2, or under 5 if that zero is sharp. The strongest peak of energy loss can lie far higher. Over 8 eV ε₁ often grazes zero, so the plasmon can be many eV wide, and another zero could have counted. Its energy hasn't been tested against measurement."], "structure": {"cell": {"a": 4.081, "c": 8.205}, "sites": [["Rh", "1a", 0, 0, 0], ["Rh", "1d", "1/3", "2/3", 0.5], ["Zn", "2g", 0, 0, 0.3258], ["Zn", "2h", "1/3", "2/3", 0.1802], ["Ge", "1e", "2/3", "1/3", 0], ["Si", "1f", "2/3", "1/3", 0.5]], "relaxed_in": "r²SCAN", "starting_structure": "a calculated one from the Open Quantum Materials Database"}, "values": {"unscreened_plasma_energy_of_free_electrons_eV": 5.69, "least_unscreened_plasma_energy_over_polarisations_eV": 2.23, "polarisation_of_plasmon_and_onset": "across c", "lowest_plasmon_eV": 17.62, "interband_onset_eV": null, "reflectance_percent": {"450 nm": 54, "550 nm": 46, "633 nm": 45, "650 nm": 45}, "permittivity_at_633_nm": {"ε1": 6.3, "ε2": 12}, "dip_in_reflectance": {"wavelength_nm": 620, "reflectance_percent": 44}, "interband_ε2": {"0.5 eV": 25, "0.75 eV": 12, "1 eV": 8.6, "1.25 eV": 9.7, "1.5 eV": 13, "2 eV": 12, "3 eV": 13, "5 eV": 11}, "colour_CIELAB": {"L*": 74, "a*": 1, "b*": -7, "C*": 7}, "sunlight_absorbed_by_an_opaque_piece_percent": 46, "daylight_through_a_10_nm_film_percent": 30, "width_of_hyperbolic_range_eV": 0.35, "absorption_of_a_small_sphere_in_water_um2_per_um3": {"400 to 700 nm": 12, "700 to 1350 nm": 5.3}, "mean_interband_ε2_from_800_to_2500_nm": 12}, "ground_state": {"method": "r²SCAN", "program": "dft", "energy_above_hull_meV_per_atom": 40, "magnetic_order": "none"}, "notes_on_the_results": {"notes": ["The free electrons' plasma energy is 5.69 eV (6.8 across c and 2.2 along c). The plasmon is given for light polarised across c, where the crystal conducts best. That polarisation's ε₁ first rises through zero at 1.90 eV, but with an ε₂ of 14 that is too damped to count as a plasmon. The lowest zero that is sharp, or has little loss, is the plasmon at 17.62 eV.", "Up to 8 eV, the mean ε₂ of the transitions between bands has local peaks of 25 at 0.4 eV, 20 at 2.6 eV and 12 at 5.3 eV. For light polarised across c, the ε₂ of the transitions between bands is already over 1 at 0.3 eV, the lowest energy that is looked at, so no onset is given. A clear window, in which it stays under 1 just above the plasmon, is looked for only where the plasmon lies under 5 eV.", "At 633 nm, depending on the polarisation, it reflects 47% across c and 41% along c, a contrast of 6 points.", "The absorption of a small sphere of it in water has no strong, clear peak between 0.5 and 5 eV, but rises to 39 μm² per μm³ by 5 eV. The sphere's plasmon needs ε₁ near −3.5 and a small ε₂.", "From 0.83 eV to 1.18 eV the crystal is hyperbolic: ε₁ is negative for one polarisation and positive for another, and in both larger in size than ε₂. The loss matters least at 0.90 eV, where ε is −41 + 20i across c and 5.5 + 2.5i along c. Its lower end is set by the positive ε₁, and just beyond it ε is 2.8 + 3.2i along c. Its upper end is set by the negative ε₁, and just beyond it ε is −14 + 15i across c."]}, "run_times": {"this_property": ["r²SCAN single point with independent-particle optics (8 atoms, 726 k-points, 98 bands, k·p interpolation between the k-points): 77 s on 4 vCPUs (AMD EPYC)."]}}